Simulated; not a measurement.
{"series": "Core levels after adsorption of TiCl4 on the metals, nitrides and oxides that meet in selective deposition", "what_changes": "the surface", "about": "These values are gathered from the members' own records, and the series may have further members that aren't given here. A pair of members is compared in the methods that have both. The methods disagree on it if two put it in opposite orders, each by more than any stated margin, and it's otherwise too close to tell if one is within that margin. Signs are counted likewise. A percentage is null where the mean size is within the margin. Agreement between methods doesn't show that they're right.", "quantities": [{"quantity": "Ti 2p3/2 binding energy from the Fermi level, in eV", "methods_and_checks": ["Plane-wave PAW DFT in VASP 6.6.1, as the difference of total energies with and without a core hole, corrected on a surface for the hole's periodic images. Each functional takes the same structure, which r²SCAN+rVV10 in our DFT code relaxed, mostly from a learned potential's proposal. Each element's binding energies are tied to one measured line, so the functionals' agreement on their size shows little, and it's their changes between members that test them. The runs have a frozen core, and on our test molecules r²SCAN's 2p shifts of Al, Si, P and S were on average 6 to 7% larger than all-electron PySCF's, by up to 0.6 eV, and some metals' were off by as large a share or more. A small shift whose initial- and final-state parts nearly cancel can be off by a larger one. A member with unlike atoms of an element gives the sort that its note names. Unless the quantity names an element, that atom can be of another element from one member to the next, as the one that binds comes first. Outside metals each face has its own zero, its vacuum level, so a change of binding energy between faces includes that of their potentials, and spectra wouldn't show it as it stands. Members can differ in their site and coverage, and their own records have the known errors."], "members": [{"member": "bare Co(0001)", "note": "2p3/2 of Ti in TiCl4, bonded to 4 Cl, and to Co of the surface; its own record has a doubt; its sort is unchecked against measurements. The runs are spin-polarised, and for such a Ti cases with and without spin compare poorly.", "r²SCAN": 454.05, "RPBE": 454.34}, {"member": "bare Ru(0001)", "note": "2p3/2 of Ti in TiCl4, bonded to 4 Cl, and to Ru of the surface; its own record has a doubt; its sort is unchecked against measurements. The runs have no spin, and for such a Ti cases with and without spin compare poorly.", "RPBE": 454.54, "PBEsol": 454.51}, {"member": "Ru(0001), with a quarter layer of O in hcp hollows (2×2)", "note": "2p3/2 of Ti in TiCl4, bonded to 4 Cl, and to O and Ru of the surface; its own record has a doubt; its sort is unchecked against measurements. The runs have no spin, and for such a Ti cases with and without spin compare poorly.", "RPBE": 455.34, "PBEsol": 455.28}, {"member": "bare Mo(110)", "note": "2p3/2 of Ti in TiCl4, bonded to 4 Cl, and to 2 Mo of the surface; its own record has a doubt; its sort is unchecked against measurements. The runs have no spin, and for such a Ti cases with and without spin compare poorly.", "RPBE": 454.16, "PBEsol": 454.17}, {"member": "Mo(110), with half a layer of O in threefold hollows (2×1)", "note": "2p3/2 of Ti in TiCl4, bonded to 4 Cl, and to 2 O of the surface; its own record has a doubt; its sort is unchecked against measurements. The runs have no spin, and for such a Ti cases with and without spin compare poorly.", "RPBE": 455.68, "PBEsol": 455.66}, {"member": "bare W(110)", "note": "2p3/2 of Ti in TiCl4, bonded to 4 Cl, and to 4 W of the surface; its own record has a doubt; its sort is unchecked against measurements. The runs have no spin, and for such a Ti cases with and without spin compare poorly.", "RPBE": 454.4, "PBEsol": 454.4}, {"member": "bare TiN(100)", "note": "2p3/2 of Ti in TiCl4, bonded to 4 Cl, and to N of the surface; its own record has a doubt; its sort is unchecked against measurements. The runs have no spin, and for such a Ti cases with and without spin compare poorly.", "RPBE": 454.83}, {"member": "TiN(111), with a full layer of O in the places of the next N, and H on one O in three", "note": "2p3/2 of Ti in TiCl4, bonded to 4 Cl, and to O of the surface; its own record has a doubt; its sort is unchecked against measurements. The runs have no spin, and for such a Ti cases with and without spin compare poorly.", "RPBE": 456.01, "PBEsol": 456.01}]}, {"quantity": "shift from free TiCl4's Ti bonded to 4 Cl, in eV", "methods_and_checks": ["Plane-wave PAW DFT in VASP 6.6.1, as the difference of total energies with and without a core hole, corrected on a surface for the hole's periodic images. Each functional takes the same structure, which r²SCAN+rVV10 in our DFT code relaxed, mostly from a learned potential's proposal. Each element's binding energies are tied to one measured line, so the functionals' agreement on their size shows little, and it's their changes between members that test them. The runs have a frozen core, and on our test molecules r²SCAN's 2p shifts of Al, Si, P and S were on average 6 to 7% larger than all-electron PySCF's, by up to 0.6 eV, and some metals' were off by as large a share or more. A small shift whose initial- and final-state parts nearly cancel can be off by a larger one. A member with unlike atoms of an element gives the sort that its note names. Unless the quantity names an element, that atom can be of another element from one member to the next, as the one that binds comes first. Outside metals each face has its own zero, its vacuum level, so a change of binding energy between faces includes that of their potentials, and spectra wouldn't show it as it stands. Members can differ in their site and coverage, and their own records have the known errors."], "members": [{"member": "bare Co(0001)", "note": "2p3/2 of Ti in TiCl4, bonded to 4 Cl, and to Co of the surface; counted from free TiCl4's Ti bonded to 4 Cl; its own record has a doubt; its sort is unchecked against measurements. The runs are spin-polarised, and for such a Ti cases with and without spin compare poorly.", "r²SCAN": -5.89, "RPBE": -5.47, "PBEsol": -5.02}, {"member": "bare Ru(0001)", "note": "2p3/2 of Ti in TiCl4, bonded to 4 Cl, and to Ru of the surface; counted from free TiCl4's Ti bonded to 4 Cl; its own record has a doubt; its sort is unchecked against measurements. The runs have no spin, and for such a Ti cases with and without spin compare poorly.", "RPBE": -5.19, "PBEsol": -4.87}, {"member": "Ru(0001), with a quarter layer of O in hcp hollows (2×2)", "note": "2p3/2 of Ti in TiCl4, bonded to 4 Cl, and to O and Ru of the surface; counted from free TiCl4's Ti bonded to 4 Cl; its own record has a doubt; its sort is unchecked against measurements. The runs have no spin, and for such a Ti cases with and without spin compare poorly.", "RPBE": -4.24, "PBEsol": -3.97}, {"member": "bare Mo(110)", "note": "2p3/2 of Ti in TiCl4, bonded to 4 Cl, and to 2 Mo of the surface; counted from free TiCl4's Ti bonded to 4 Cl; its own record has a doubt; its sort is unchecked against measurements. The runs have no spin, and for such a Ti cases with and without spin compare poorly.", "RPBE": -5.99, "PBEsol": -5.65}, {"member": "Mo(110), with half a layer of O in threefold hollows (2×1)", "note": "2p3/2 of Ti in TiCl4, bonded to 4 Cl, and to 2 O of the surface; counted from free TiCl4's Ti bonded to 4 Cl; its own record has a doubt; its sort is unchecked against measurements. The runs have no spin, and for such a Ti cases with and without spin compare poorly.", "RPBE": -4.01, "PBEsol": -3.73}, {"member": "bare W(110)", "note": "2p3/2 of Ti in TiCl4, bonded to 4 Cl, and to 4 W of the surface; counted from free TiCl4's Ti bonded to 4 Cl; its own record has a doubt; its sort is unchecked against measurements. The runs have no spin, and for such a Ti cases with and without spin compare poorly.", "RPBE": -5.51, "PBEsol": -5.24}, {"member": "bare TiN(100)", "note": "2p3/2 of Ti in TiCl4, bonded to 4 Cl, and to N of the surface; counted from free TiCl4's Ti bonded to 4 Cl; its own record has a doubt; its sort is unchecked against measurements. The runs have no spin, and for such a Ti cases with and without spin compare poorly.", "RPBE": -7.14, "PBEsol": -6.81}, {"member": "TiN(111), with a full layer of O in the places of the next N, and H on one O in three", "note": "2p3/2 of Ti in TiCl4, bonded to 4 Cl, and to O of the surface; counted from free TiCl4's Ti bonded to 4 Cl; its own record has a doubt; its sort is unchecked against measurements. The runs have no spin, and for such a Ti cases with and without spin compare poorly.", "RPBE": -5.24, "PBEsol": -4.99}, {"member": "hydroxylated α-Al₂O₃(0001), with 15.3 bridging OH per nm²", "note": "2p3/2 of Ti in TiCl4, bonded to 4 Cl, and to 3 O of the surface; counted from free TiCl4's Ti bonded to 4 Cl; its own record has a doubt; its sort is unchecked against measurements. Its energy was slow to settle, probably as electrons drifted into a level that the hole pulls down, so every functional's value may include some or all of that transfer. Its values, but for PBEsol's, are from a second start, which stops sooner, with less transfer of electrons, and where a transfer is real the first may be the better.", "r²SCAN": -2.88, "HSE06": -2.77, "PBEsol": -2.93}, {"member": "hydroxylated monoclinic HfO₂(-111), with 2.3 terminal OH and 2.3 bridging OH per nm²", "note": "2p3/2 of Ti in TiCl4, bonded to 4 Cl, and to O of the surface; counted from free TiCl4's Ti bonded to 4 Cl; its own record has a doubt; its sort is unchecked against measurements. Its energy was slow to settle, probably as electrons drifted into a level that the hole pulls down, so every functional's value may include some or all of that transfer.", "r²SCAN": -1.9, "HSE06": -1.72, "PBEsol": -1.94}]}, {"quantity": "Cl 2p3/2 binding energy from the Fermi level, in eV", "methods_and_checks": ["Plane-wave PAW DFT in VASP 6.6.1, as the difference of total energies with and without a core hole, corrected on a surface for the hole's periodic images. Each functional takes the same structure, which r²SCAN+rVV10 in our DFT code relaxed, mostly from a learned potential's proposal. Each element's binding energies are tied to one measured line, so the functionals' agreement on their size shows little, and it's their changes between members that test them. The runs have a frozen core, and on our test molecules r²SCAN's 2p shifts of Al, Si, P and S were on average 6 to 7% larger than all-electron PySCF's, by up to 0.6 eV, and some metals' were off by as large a share or more. A small shift whose initial- and final-state parts nearly cancel can be off by a larger one. A member with unlike atoms of an element gives the sort that its note names. Unless the quantity names an element, that atom can be of another element from one member to the next, as the one that binds comes first. Outside metals each face has its own zero, its vacuum level, so a change of binding energy between faces includes that of their potentials, and spectra wouldn't show it as it stands. Members can differ in their site and coverage, and their own records have the known errors."], "members": [{"member": "bare Co(0001)", "note": "2p3/2 of Cl in TiCl4, bonded to Ti, and to 2 Co of the surface; its sort is unchecked against measurements", "r²SCAN": 198.94, "RPBE": 198.94, "PBEsol": 198.96}, {"member": "bare Ru(0001)", "note": "2p3/2 of Cl in TiCl4, bonded to Ti, and to 2 Ru of the surface; its sort is unchecked against measurements", "r²SCAN": 198.93, "RPBE": 198.96, "PBEsol": 199.0}, {"member": "Ru(0001), with a quarter layer of O in hcp hollows (2×2)", "note": "2p3/2 of Cl in TiCl4, bonded to Ti, and to 3 Ru of the surface; its own record has a doubt; its sort is unchecked against measurements", "r²SCAN": 198.86, "RPBE": 198.9, "PBEsol": 198.96}, {"member": "bare Mo(110)", "note": "2p3/2 of Cl in TiCl4, bonded to Ti, and to 3 Mo of the surface; its own record has a doubt; its sort is unchecked against measurements", "r²SCAN": 199.58, "RPBE": 199.57, "PBEsol": 199.62}, {"member": "Mo(110), with half a layer of O in threefold hollows (2×1)", "note": "2p3/2 of Cl in TiCl4, bonded to Ti, and to 3 Mo of the surface; its own record has a doubt; its sort is unchecked against measurements", "r²SCAN": 199.07, "RPBE": 199.07, "PBEsol": 199.12}, {"member": "bare W(110)", "note": "2p3/2 of Cl in TiCl4, bonded to Ti, and to W of the surface; its sort is unchecked against measurements", "r²SCAN": 198.77, "RPBE": 198.82, "PBEsol": 198.86}, {"member": "bare TiN(100)", "note": "2p3/2 of Cl in TiCl4, bonded to Ti, and to Ti of the surface; its sort is unchecked against measurements", "r²SCAN": 199.18, "RPBE": 199.13, "PBEsol": 199.13}, {"member": "TiN(111), with a full layer of O in the places of the next N, and H on one O in three", "note": "2p3/2 of Cl in TiCl4, bonded to Ti; its sort is unchecked against measurements", "r²SCAN": 197.91, "RPBE": 197.91, "PBEsol": 197.97}], "agreement": {"margin": 0.1, "all methods": {"on_each_member's_sign": {"agree": 8, "disagree": 0}, "on_each_pair's_order": {"agree": 22, "disagree": 0, "too_close_to_tell": 6}}, "RPBE against r²SCAN": {"on_each_member's_sign": {"agree": 8, "disagree": 0}, "on_each_pair's_order": {"agree": 23, "disagree": 0, "too_close_to_tell": 5}, "mean_difference": 0.0075, "mean_absolute_difference_as_percent_of_the_mean_size": 0.0, "mean_absolute_difference_in_changes_between_members_as_percent_of_their_mean_size": 7.2}, "PBEsol against r²SCAN": {"on_each_member's_sign": {"agree": 8, "disagree": 0}, "on_each_pair's_order": {"agree": 22, "disagree": 0, "too_close_to_tell": 6}, "mean_difference": 0.0475, "mean_absolute_difference_as_percent_of_the_mean_size": 0.0, "mean_absolute_difference_in_changes_between_members_as_percent_of_their_mean_size": 10.4}}}, {"quantity": "shift from free TiCl4's Cl bonded to Ti, in eV", "methods_and_checks": ["Plane-wave PAW DFT in VASP 6.6.1, as the difference of total energies with and without a core hole, corrected on a surface for the hole's periodic images. Each functional takes the same structure, which r²SCAN+rVV10 in our DFT code relaxed, mostly from a learned potential's proposal. Each element's binding energies are tied to one measured line, so the functionals' agreement on their size shows little, and it's their changes between members that test them. The runs have a frozen core, and on our test molecules r²SCAN's 2p shifts of Al, Si, P and S were on average 6 to 7% larger than all-electron PySCF's, by up to 0.6 eV, and some metals' were off by as large a share or more. A small shift whose initial- and final-state parts nearly cancel can be off by a larger one. A member with unlike atoms of an element gives the sort that its note names. Unless the quantity names an element, that atom can be of another element from one member to the next, as the one that binds comes first. Outside metals each face has its own zero, its vacuum level, so a change of binding energy between faces includes that of their potentials, and spectra wouldn't show it as it stands. Members can differ in their site and coverage, and their own records have the known errors."], "members": [{"member": "bare Co(0001)", "note": "2p3/2 of Cl in TiCl4, bonded to Ti, and to 2 Co of the surface; counted from free TiCl4's Cl bonded to Ti; its sort is unchecked against measurements", "r²SCAN": -2.07, "RPBE": -2.19, "PBEsol": -1.97}, {"member": "bare Ru(0001)", "note": "2p3/2 of Cl in TiCl4, bonded to Ti, and to 2 Ru of the surface; counted from free TiCl4's Cl bonded to Ti; its sort is unchecked against measurements", "r²SCAN": -2.05, "RPBE": -2.09, "PBEsol": -1.86}, {"member": "Ru(0001), with a quarter layer of O in hcp hollows (2×2)", "note": "2p3/2 of Cl in TiCl4, bonded to Ti, and to 3 Ru of the surface; counted from free TiCl4's Cl bonded to Ti; its own record has a doubt; its sort is unchecked against measurements", "r²SCAN": -1.95, "RPBE": -1.99, "PBEsol": -1.76}, {"member": "bare Mo(110)", "note": "2p3/2 of Cl in TiCl4, bonded to Ti, and to 3 Mo of the surface; counted from free TiCl4's Cl bonded to Ti; its own record has a doubt; its sort is unchecked against measurements", "r²SCAN": -1.82, "RPBE": -1.89, "PBEsol": -1.67}, {"member": "Mo(110), with half a layer of O in threefold hollows (2×1)", "note": "2p3/2 of Cl in TiCl4, bonded to Ti, and to 3 Mo of the surface; counted from free TiCl4's Cl bonded to Ti; its own record has a doubt; its sort is unchecked against measurements", "r²SCAN": -1.86, "RPBE": -1.94, "PBEsol": -1.75}, {"member": "bare W(110)", "note": "2p3/2 of Cl in TiCl4, bonded to Ti, and to W of the surface; counted from free TiCl4's Cl bonded to Ti; its sort is unchecked against measurements", "r²SCAN": -2.34, "RPBE": -2.41, "PBEsol": -2.25}, {"member": "bare TiN(100)", "note": "2p3/2 of Cl in TiCl4, bonded to Ti, and to Ti of the surface; counted from free TiCl4's Cl bonded to Ti; its sort is unchecked against measurements", "r²SCAN": -4.13, "RPBE": -4.16, "PBEsol": -4.0}, {"member": "TiN(111), with a full layer of O in the places of the next N, and H on one O in three", "note": "2p3/2 of Cl in TiCl4, bonded to Ti; counted from free TiCl4's Cl bonded to Ti; its sort is unchecked against measurements", "r²SCAN": -4.63, "RPBE": -4.65, "PBEsol": -4.5}, {"member": "hydroxylated α-Al₂O₃(0001), with 15.3 bridging OH per nm²", "note": "2p3/2 of Cl in TiCl4, bonded to Ti; counted from free TiCl4's Cl bonded to Ti; its own record has a doubt; its sort is unchecked against measurements", "r²SCAN": -4.17, "HSE06": -4.19, "PBEsol": -4.1}, {"member": "hydroxylated monoclinic HfO₂(-111), with 2.3 terminal OH and 2.3 bridging OH per nm²", "note": "2p3/2 of Cl in TiCl4, bonded to Ti, and to Hf of the surface; counted from free TiCl4's Cl bonded to Ti; its sort is unchecked against measurements", "r²SCAN": -2.15, "HSE06": -2.14, "PBEsol": -2.15}], "agreement": {"margin": 0.1, "all methods": {"on_each_member's_sign": {"agree": 10, "disagree": 0}, "on_each_pair's_order": {"agree": 36, "disagree": 0, "too_close_to_tell": 9}}, "PBEsol against r²SCAN": {"on_each_member's_sign": {"agree": 10, "disagree": 0}, "on_each_pair's_order": {"agree": 36, "disagree": 0, "too_close_to_tell": 9}, "mean_difference": 0.116, "mean_absolute_difference_as_percent_of_the_mean_size": 4.3, "mean_absolute_difference_in_changes_between_members_as_percent_of_their_mean_size": 5.6}, "RPBE against r²SCAN": {"on_each_member's_sign": {"agree": 8, "disagree": 0}, "on_each_pair's_order": {"agree": 23, "disagree": 0, "too_close_to_tell": 5}, "mean_difference": -0.0588, "mean_absolute_difference_as_percent_of_the_mean_size": 2.3, "mean_absolute_difference_in_changes_between_members_as_percent_of_their_mean_size": 3.3}, "HSE06 against r²SCAN": {"on_each_member's_sign": {"agree": 2, "disagree": 0}, "on_each_pair's_order": {"agree": 1, "disagree": 0}, "mean_difference": -0.005, "mean_absolute_difference_as_percent_of_the_mean_size": 0.5, "mean_absolute_difference_in_changes_between_members_as_percent_of_their_mean_size": 1.5}}}, {"quantity": "shift from the substrate's own line, of a surface atom that the species has changed, in eV", "methods_and_checks": ["Plane-wave PAW DFT in VASP 6.6.1, as the difference of total energies with and without a core hole, corrected on a surface for the hole's periodic images. Each functional takes the same structure, which r²SCAN+rVV10 in our DFT code relaxed, mostly from a learned potential's proposal. Each element's binding energies are tied to one measured line, so the functionals' agreement on their size shows little, and it's their changes between members that test them. The runs have a frozen core, and on our test molecules r²SCAN's 2p shifts of Al, Si, P and S were on average 6 to 7% larger than all-electron PySCF's, by up to 0.6 eV, and some metals' were off by as large a share or more. A small shift whose initial- and final-state parts nearly cancel can be off by a larger one. A member with unlike atoms of an element gives the sort that its note names. Unless the quantity names an element, that atom can be of another element from one member to the next, as the one that binds comes first. Outside metals each face has its own zero, its vacuum level, so a change of binding energy between faces includes that of their potentials, and spectra wouldn't show it as it stands. Members can differ in their site and coverage, and their own records have the known errors."], "members": [{"member": "bare Co(0001)", "note": "2p3/2 of surface Co bonded to 9 Co, and to Ti of the species; its own record has a doubt; its sort is unchecked against measurements", "r²SCAN": 0.17, "RPBE": 0.17, "PBEsol": 0.14}, {"member": "bare Ru(0001)", "note": "3d5/2 of surface Ru bonded to 9 Ru, and to Ti of the species; its sort is unchecked against measurements", "r²SCAN": -0.47, "RPBE": -0.45, "PBEsol": -0.46}, {"member": "Ru(0001), with a quarter layer of O in hcp hollows (2×2)", "note": "3d5/2 of surface Ru bonded to 9 Ru, and to Cl of the species; its own record has a doubt; its sort is unchecked against measurements", "r²SCAN": -0.27, "RPBE": -0.24, "PBEsol": -0.22}, {"member": "bare Mo(110)", "note": "3d5/2 of surface Mo bonded to 10 Mo, and to Cl and Ti of the species; its own record has a doubt; its sort is unchecked against measurements", "r²SCAN": -0.37, "RPBE": -0.35, "PBEsol": -0.35}, {"member": "Mo(110), with half a layer of O in threefold hollows (2×1)", "note": "3d5/2 of surface Mo bonded to O and 10 Mo, and to Cl of the species; its own record has a doubt; its sort is unchecked against measurements", "r²SCAN": 0.19, "RPBE": 0.15, "PBEsol": 0.15}, {"member": "bare W(110)", "note": "4f7/2 of surface W bonded to 10 W, and to Cl and Ti of the species; its sort is unchecked against measurements", "r²SCAN": -0.19, "RPBE": -0.17, "PBEsol": -0.16}, {"member": "bare TiN(100)", "note": "2p3/2 of surface Ti bonded to 5 N, and to Cl of the species; its sort is unchecked against measurements", "r²SCAN": 0.16, "RPBE": 0.13, "PBEsol": 0.12}, {"member": "hydroxylated α-Al₂O₃(0001), with 15.3 bridging OH per nm²", "note": "1s of surface O bonded to H and 2 Al, and to Ti of the species; its own record has a doubt; its sort is unchecked against measurements", "r²SCAN": 1.71, "HSE06": 1.77, "PBEsol": 1.58}, {"member": "hydroxylated monoclinic HfO₂(-111), with 2.3 terminal OH and 2.3 bridging OH per nm²", "note": "4f7/2 of surface Hf bonded to 6 O, and to Cl of the species; its sort is unchecked against measurements", "r²SCAN": 0.01, "HSE06": 0.03, "PBEsol": 0.0}], "agreement": {"margin": 0.1, "all methods": {"on_each_member's_sign": {"agree": 8, "disagree": 0, "too_close_to_tell": 1}, "on_each_pair's_order": {"agree": 30, "disagree": 0, "too_close_to_tell": 6}}, "PBEsol against r²SCAN": {"on_each_member's_sign": {"agree": 8, "disagree": 0, "too_close_to_tell": 1}, "on_each_pair's_order": {"agree": 30, "disagree": 0, "too_close_to_tell": 6}, "mean_difference": -0.0156, "mean_absolute_difference_as_percent_of_the_mean_size": 10.2, "mean_absolute_difference_in_changes_between_members_as_percent_of_their_mean_size": 9.4}, "RPBE against r²SCAN": {"on_each_member's_sign": {"agree": 7, "disagree": 0}, "on_each_pair's_order": {"agree": 15, "disagree": 0, "too_close_to_tell": 6}, "mean_difference": 0.00286, "mean_absolute_difference_as_percent_of_the_mean_size": 8.8, "mean_absolute_difference_in_changes_between_members_as_percent_of_their_mean_size": 9.5}, "HSE06 against r²SCAN": {"on_each_member's_sign": {"agree": 1, "disagree": 0, "too_close_to_tell": 1}, "on_each_pair's_order": {"agree": 1, "disagree": 0}, "mean_difference": 0.04, "mean_absolute_difference_as_percent_of_the_mean_size": 4.7, "mean_absolute_difference_in_changes_between_members_as_percent_of_their_mean_size": 2.4}}}, {"quantity": "Ti 2p3/2 binding energy from the clean face's vacuum level, in eV", "methods_and_checks": ["Plane-wave PAW DFT in VASP 6.6.1, as the difference of total energies with and without a core hole, corrected on a surface for the hole's periodic images. Each functional takes the same structure, which r²SCAN+rVV10 in our DFT code relaxed, mostly from a learned potential's proposal. Each element's binding energies are tied to one measured line, so the functionals' agreement on their size shows little, and it's their changes between members that test them. The runs have a frozen core, and on our test molecules r²SCAN's 2p shifts of Al, Si, P and S were on average 6 to 7% larger than all-electron PySCF's, by up to 0.6 eV, and some metals' were off by as large a share or more. A small shift whose initial- and final-state parts nearly cancel can be off by a larger one. A member with unlike atoms of an element gives the sort that its note names. Unless the quantity names an element, that atom can be of another element from one member to the next, as the one that binds comes first. Outside metals each face has its own zero, its vacuum level, so a change of binding energy between faces includes that of their potentials, and spectra wouldn't show it as it stands. Members can differ in their site and coverage, and their own records have the known errors."], "members": [{"member": "hydroxylated α-Al₂O₃(0001), with 15.3 bridging OH per nm²", "note": "2p3/2 of Ti in TiCl4, bonded to 4 Cl, and to 3 O of the surface; its own record has a doubt; its sort is unchecked against measurements. Its energy was slow to settle, probably as electrons drifted into a level that the hole pulls down, so every functional's value may include some or all of that transfer. Its values, but for PBEsol's, are from a second start, which stops sooner, with less transfer of electrons, and where a transfer is real the first may be the better.", "r²SCAN": 462.08, "HSE06": 462.19, "PBEsol": 461.62}, {"member": "hydroxylated monoclinic HfO₂(-111), with 2.3 terminal OH and 2.3 bridging OH per nm²", "note": "2p3/2 of Ti in TiCl4, bonded to 4 Cl, and to O of the surface; its own record has a doubt; its sort is unchecked against measurements. Its energy was slow to settle, probably as electrons drifted into a level that the hole pulls down, so every functional's value may include some or all of that transfer.", "r²SCAN": 463.06, "HSE06": 463.24, "PBEsol": 462.61}], "agreement": {"margin": 0.1, "all methods": {"on_each_member's_sign": {"agree": 2, "disagree": 0}, "on_each_pair's_order": {"agree": 1, "disagree": 0}}, "HSE06 against r²SCAN": {"on_each_member's_sign": {"agree": 2, "disagree": 0}, "on_each_pair's_order": {"agree": 1, "disagree": 0}, "mean_difference": 0.145, "mean_absolute_difference_as_percent_of_the_mean_size": 0.0, "mean_absolute_difference_in_changes_between_members_as_percent_of_their_mean_size": 7.1}, "PBEsol against r²SCAN": {"on_each_member's_sign": {"agree": 2, "disagree": 0}, "on_each_pair's_order": {"agree": 1, "disagree": 0}, "mean_difference": -0.455, "mean_absolute_difference_as_percent_of_the_mean_size": 0.1, "mean_absolute_difference_in_changes_between_members_as_percent_of_their_mean_size": 1.0}}}, {"quantity": "Cl 2p3/2 binding energy from the clean face's vacuum level, in eV", "methods_and_checks": ["Plane-wave PAW DFT in VASP 6.6.1, as the difference of total energies with and without a core hole, corrected on a surface for the hole's periodic images. Each functional takes the same structure, which r²SCAN+rVV10 in our DFT code relaxed, mostly from a learned potential's proposal. Each element's binding energies are tied to one measured line, so the functionals' agreement on their size shows little, and it's their changes between members that test them. The runs have a frozen core, and on our test molecules r²SCAN's 2p shifts of Al, Si, P and S were on average 6 to 7% larger than all-electron PySCF's, by up to 0.6 eV, and some metals' were off by as large a share or more. A small shift whose initial- and final-state parts nearly cancel can be off by a larger one. A member with unlike atoms of an element gives the sort that its note names. Unless the quantity names an element, that atom can be of another element from one member to the next, as the one that binds comes first. Outside metals each face has its own zero, its vacuum level, so a change of binding energy between faces includes that of their potentials, and spectra wouldn't show it as it stands. Members can differ in their site and coverage, and their own records have the known errors."], "members": [{"member": "hydroxylated α-Al₂O₃(0001), with 15.3 bridging OH per nm²", "note": "2p3/2 of Cl in TiCl4, bonded to Ti; its own record has a doubt; its sort is unchecked against measurements", "r²SCAN": 201.86, "HSE06": 201.87, "PBEsol": 201.93}, {"member": "hydroxylated monoclinic HfO₂(-111), with 2.3 terminal OH and 2.3 bridging OH per nm²", "note": "2p3/2 of Cl in TiCl4, bonded to Ti, and to Hf of the surface; its sort is unchecked against measurements", "r²SCAN": 203.88, "HSE06": 203.93, "PBEsol": 203.88}], "agreement": {"margin": 0.1, "all methods": {"on_each_member's_sign": {"agree": 2, "disagree": 0}, "on_each_pair's_order": {"agree": 1, "disagree": 0}}, "HSE06 against r²SCAN": {"on_each_member's_sign": {"agree": 2, "disagree": 0}, "on_each_pair's_order": {"agree": 1, "disagree": 0}, "mean_difference": 0.03, "mean_absolute_difference_as_percent_of_the_mean_size": 0.0, "mean_absolute_difference_in_changes_between_members_as_percent_of_their_mean_size": 2.0}, "PBEsol against r²SCAN": {"on_each_member's_sign": {"agree": 2, "disagree": 0}, "on_each_pair's_order": {"agree": 1, "disagree": 0}, "mean_difference": 0.035, "mean_absolute_difference_as_percent_of_the_mean_size": 0.0, "mean_absolute_difference_in_changes_between_members_as_percent_of_their_mean_size": 3.5}}}]}